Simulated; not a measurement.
{"formula": "V12Au3Si", "space_group": "Pmmm", "property": "plasma frequency and Fermi velocity", "method": {"name": "r²SCAN", "program": "The DFT code and BoltzTraP2 26.3.1", "known_error": "In our tests on 28 metals, its plasma frequencies missed the measured ones by 13% in the median and were mostly too high, most of all in the magnets Fe and FeSn, at 1.7 and 2.6 times the measured."}, "notes": ["BoltzTraP2 interpolated the bands from 1881 irreducible k-points. The sums over the Fermi surface are at 300 K, without spin–orbit coupling. The plasma frequency is Drude's, unscreened. All electrons are taken to have one mean free path λ, which isn't calculated. Correlations that make electrons heavier are left out.", "These are the figures of the magnetic order that is given, and can change much with that order.", "The remaining notes are on the crystal's structure and ground state.", "r²SCAN can give a metal moments that are too large, or that the real one lacks, and can choose the wrong order."], "caution": "The crystal's structure or ground state is in some doubt; see the notes after the results.", "values": {"plasma_frequency_eV": 1.58, "rms_fermi_velocity_1e5_m_per_s": 1.1, "resistivity_times_mean_free_path_1e-16_ohm_m2": 23.8, "lowest_plasma_frequency_eV": 1.15, "highest_plasma_frequency_eV": 1.86, "resistivity_times_mean_free_path_along_best_axis_1e-16_ohm_m2": 17.3, "resistivity_times_mean_free_path_along_worst_axis_1e-16_ohm_m2": 39.3}, "structure": {"cell": {"a": 4.815, "b": 4.841, "c": 9.658}, "sites": [["V", "2i", 0.2495, 0, 0], ["V", "2j", 0.2627, 0, 0.5], ["V", "2r", 0, 0.5, 0.1243], ["V", "2r", 0, 0.5, 0.375], ["V", "4v", 0.5, 0.2541, 0.2616], ["Au", "1f", 0.5, 0.5, 0], ["Au", "2q", 0, 0, 0.2504], ["Si", "1h", 0.5, 0.5, 0.5]], "relaxed_in": "r²SCAN", "starting_structure": "a calculated one from the Alexandria database"}, "ground_state": {"method": "r²SCAN", "program": "dft", "energy_above_hull_meV_per_atom": 12, "magnetic_order": "antiferromagnetic"}, "notes_on_the_results": {"notes": ["The plasma frequency is 1.86 eV along b, 1.65 along a and 1.15 along c, with a root mean square of 1.58. On their own k-mesh, these sums have 1.12 states per eV and atom at the Fermi level.", "The resistivity times λ is 17.3 × 10⁻¹⁶ Ω m² along b, 23.5 along a and 39.3 along c, with a harmonic mean of 23.8.", "The remaining notes are on the crystal's structure and ground state.", "In its magnetic order, a distortion shifts atoms by up to 0.03 Å, which is averaged out in the structure that is given."]}, "run_times": {"this_property": ["r²SCAN single point with band energies, 11 runs (16 atoms, 384 k-points, spin-polarised): from 90 s (bands at 95 k-points) to 3.8 min (bands at 344 k-points) on 16 vCPUs, summing to 23 min.", "BoltzTraP2, band interpolation and Boltzmann transport, 4 runs (16 atoms, 20 bands): from 5 s (95 irreducible k-points) to 22 s (1,881 irreducible k-points) on 4 vCPUs (AMD EPYC), summing to 39 s.", "Together these used 6.1 vCPU-hours."]}}